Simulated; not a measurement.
{"formula": "SrRuIrO6", "space_group": "P312", "property": "magnetic ground state among collinear orders", "method": {"name": "r²SCAN", "program": "The DFT code, and the DFT code for spin–orbit coupling, in r²SCAN's locally collinear form", "known_error": "On insulators without a U in our tests, it told rightly whether a magnet has a net moment or is an antiferromagnet in 124 of 135, missed measured ordered moments by 0.4 μB on average, and gave an order to 9 of 22 that really have none. Its competing phases and elements may have used one too. Put on one zero, their energies agreed within 0.13 meV per atom in nine of ten, but about one magnetic run in fifty ended in another state."}, "notes": ["The moments are spins alone, and a site's is that within a sphere whose radius is about 0.4 of its atom's shortest bond. That holds only a third to three quarters of a 4d or 5d ion's spin.", "The values with spin–orbit coupling rest on a further run, with no atom moved and the spins started along c. All the others leave it out.", "The ground state's two gaps alone don't show whether spin–orbit coupling has inverted the bands.", "With spin–orbit coupling a gap in r²SCAN is usually too narrow, unless the bands are inverted, so it needn't be nearer the real one than the gap without.", "The magnetic orders were compared without spin–orbit coupling, which is strong on Ru and Ir, and can change which is lowest."], "caution": "Some of these results are doubtful; see the notes after them.", "values": {"magnetic_order": "antiferromagnetic", "kind_of_order_is_decided_in_this_method": true, "net_moment_μB_per_formula_unit": 0.0, "site_moments_μB": {"Ru": [1.28, -1.28], "Ir": [0.6, -0.6]}, "with_spin_orbit": {"sizes_of_spin_moments_μB": {"Ru": 1.25, "Ir": 0.55}}, "without_it_on_the_same_k_points": {"sizes_of_spin_moments_μB": {"Ru": 1.29, "Ir": 0.61}}, "list_of_orders": [{"order": "the ground state's order (spins opposed in all of the Ir–Ru pairs at 3.04 Å, all of the Ru–Ru pairs at 5.21 Å and none at 5.26 Å)", "energy_meV_per_magnetic_atom": -3.1}, {"order": "Ir opposed to Ru (spins opposed in all of the Ir–Ru pairs at 3.04 Å, none of the Ru–Ru pairs at 5.21 Å and none at 5.26 Å)", "energy_meV_per_magnetic_atom": 0}, {"order": "spins opposed in 2/3 of the Ir–Ru pairs at 3.04 Å, all of the Ru–Ru pairs at 5.21 Å and 2/3 at 5.26 Å", "energy_meV_per_magnetic_atom": 75}]}, "structure": {"cell": {"a": 5.259, "c": 5.211}, "sites": [["Sr", "1a", 0, 0, 0], ["Ru", "1d", "1/3", "2/3", 0.5], ["Ir", "1f", "2/3", "1/3", 0.5], ["O", "6l", 0.0018, 0.3832, 0.7017]], "relaxed_in": "r²SCAN", "starting_structure": "a calculated one from the Alexandria database"}, "ground_state": {"method": "r²SCAN", "program": "The DFT code, and the DFT code for spin–orbit coupling, in r²SCAN's locally collinear form", "energy_above_hull_meV_per_atom": 14}, "notes_on_the_results": {"notes": ["By their coarse meshes of k-points, the list's energies can be several meV off.", "Spins are opposed in all of the Ir–Ru pairs at 3.04 Å.", "This is the lowest state found from nine collinear starts. The list's distances and energies, per Ru or Ir atom, are from rougher runs with fewer k-points, on the structure relaxed from parallel spins. With the full k-points, and relaxed only where that promised a gain, this state lies 3.0 meV per Ru or Ir atom below the state that parallel spins led to. Relaxing this order promised next to no gain, so its structure is the one to which the parallel start relaxed. Some spins of a parallel start turned over by themselves, so there is no relaxed parallel state to compare with. The list leaves out further states, from +77 up.", "Without a U, the gap in r²SCAN of a compound with moments on an open d shell can be several times too narrow.", "The two runs' gaps are 0.14 eV with the coupling and 0.49 eV without it. The gap with the coupling is given as it stands, so its difference from the ground state's own gap includes the change of PAW data.", "With spin–orbit coupling, Ir's spin density can point many ways within each atom, and r²SCAN has no unique form for that. The run with it takes the locally collinear form, which follows the spin's direction at each point. The gap and Ir's spin can depend strongly on that choice, and on the code. The projected form, which is the DFT code's default and takes only the spin along one axis, tends to give narrower gaps, and the multicollinear form wider ones. None is known to be the most accurate.", "The integral of the spin density's size, whatever its direction, is 2.96 μB per formula unit with the coupling and 3.06 without it."]}}